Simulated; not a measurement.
{"formula": "Cd2SnGeP4", "space_group": "I-4", "property": "Seebeck coefficient against doping and temperature", "of": {"carriers": "electrons"}, "method": {"name": "Boltzmann equation at a constant relaxation time, on r²SCAN's bands with spin–orbit coupling", "program": "The DFT code and BoltzTraP2 26.3.1"}, "notes": ["BoltzTraP2 interpolated the bands from 265 k-points that symmetry leaves distinct, and misses further points near the edges by about 3 meV.", "Each mass is that of one parabolic band with as many electrons and the same conductivity or Seebeck coefficient.", "The values without an axis are for grains of all orientations side by side.", "While one sign of carrier conducts, the coefficient depends on how the relaxation time changes with energy, and not on its length. The second set of values has scattering in proportion to the density of states, which in doped crystals missed measurements by more, nearly always falling short, and sometimes had the wrong sign.", "Doping only moves the Fermi level in the static crystal's bands, which is crude at 10²¹ per cm³. Phonon drag and polarons are left out, and whether the crystal can be so doped or so heated isn't calculated."], "caution": "Some of these results are doubtful; see the notes after them.", "structure": {"cell": {"a": 5.845, "c": 11.227}, "sites": [["Cd", "2a", 0, 0, 0], ["Cd", "2c", 0, 0.5, 0.25], ["Sn", "2b", 0, 0, 0.5], ["Ge", "2d", 0, 0.5, 0.75], ["P", "8g", 0.2293, 0.2649, 0.6309]], "relaxed_in": "r²SCAN", "starting_structure": "a calculated one from the Open Quantum Materials Database"}, "values": {"net_doping_per_cm3": [1e+18, 1e+19, 1e+20, 1e+21], "seebeck_coefficient_microvolt_per_K": {"300 K": [-194, -63, -41, null], "600 K": [-286, -122, -88, null], "900 K": [-362, -192, -140, null]}, "seebeck_coefficient_with_scattering_by_density_of_states_microvolt_per_K": {"300 K": [-142, -27, 59, null], "600 K": [-222, -62, 44, null], "900 K": [-279, -102, 21, null]}, "seebeck_coefficient_by_axis_microvolt_per_K": {"a": {"300 K": [-195, -64, -43, null], "600 K": [-286, -123, -93, null], "900 K": [-364, -195, -148, null]}, "c": {"300 K": [-194, -63, -36, null], "600 K": [-285, -121, -78, null], "900 K": [-358, -187, -125, null]}}, "conductivity_over_relaxation_time_1e18_per_ohm_m_s": {"300 K": [0.28, 2.3, 12, null], "600 K": [0.24, 2.1, 11, null], "900 K": [0.2, 1.8, 9.8, null]}, "conductivity_over_relaxation_time_by_axis_1e18_per_ohm_m_s": {"a": {"300 K": [0.27, 2.2, 12, null], "600 K": [0.24, 2.0, 11, null], "900 K": [0.2, 1.7, 9.9, null]}, "c": {"300 K": [0.29, 2.4, 12, null], "600 K": [0.26, 2.2, 11, null], "900 K": [0.21, 1.8, 9.5, null]}}, "undoped_seebeck_coefficient_microvolt_per_K": {"600 K": -546, "900 K": -344}, "undoped_seebeck_coefficient_with_scattering_by_density_of_states_microvolt_per_K": {"600 K": -838, "900 K": -548}, "undoped_seebeck_coefficient_by_axis_microvolt_per_K": {"a": {"600 K": -555, "900 K": -349}, "c": {"600 K": -530, "900 K": -334}}, "undoped_conductivity_over_relaxation_time_1e18_per_ohm_m_s": {"600 K": 0.00018, "900 K": 0.0095}, "undoped_conductivity_over_relaxation_time_by_axis_1e18_per_ohm_m_s": {"a": {"600 K": 0.00017, "900 K": 0.0093}, "c": {"600 K": 0.00019, "900 K": 0.0099}}, "undoped_carriers_of_each_sign_per_cm3": {"600 K": 590000000000000.0, "900 K": 3.8e+16}, "fermi_level_above_the_conduction_band_bottom_eV": {"300 K": [0.02, 0.16, 0.48, null], "600 K": [-0.03, 0.14, 0.43, null], "900 K": [-0.12, 0.09, 0.37, null]}, "conductivity_mass_in_electron_masses": {"300 K": [0.1, 0.12, 0.24, null], "600 K": [0.12, 0.13, 0.26, null], "900 K": [0.14, 0.16, 0.29, null]}, "seebeck_mass_in_electron_masses": {"300 K": [0.092, 0.1, 0.29, null], "600 K": [0.098, 0.11, 0.33, null], "900 K": [0.12, 0.14, 0.4, null]}, "highest_power_factor_over_relaxation_time_1e10_W_per_m_K2_s": {"300 K": 2.8, "600 K": 17, "900 K": 43}, "doping_at_that_power_factor_per_cm3": {"300 K": 1e+20, "600 K": 2e+20, "900 K": 3e+20}, "seebeck_coefficient_at_that_power_factor_microvolt_per_K": {"300 K": -46, "600 K": -102, "900 K": -144}, "with_a_coefficient_of_at_least_100_microvolt_per_K": {"highest_power_factor_over_relaxation_time_1e10_W_per_m_K2_s": {"300 K": 1.1}, "doping_at_that_power_factor_per_cm3": {"300 K": 2e+18}, "seebeck_coefficient_at_that_power_factor_microvolt_per_K": {"300 K": -136}}, "gap_of_these_bands_eV": 1.01}, "ground_state": {"method": "r²SCAN", "program": "dft", "energy_above_hull_meV_per_atom": 4, "magnetic_order": "none"}, "notes_on_the_results": {"notes": ["The bands have a gap of 1.01 eV, against a gap of 1.01 eV without spin–orbit coupling.", "Within 0.3 eV of their bottom, the conduction bands have minima at Γ (one valley).", "The undoped values hang on the gap, and the coefficient above all on the assumption that electrons and holes have the same relaxation time. At 600 and 900 K they hold only for a perfect crystal, since a real one's defects can outnumber so few carriers. At 600 K the coefficient can be tens of μV/K off, since the sums count no state over 18 kT from the Fermi level. At 300 K the gap is too wide for the sums to give them.", "A null Seebeck coefficient at one doping is where the Fermi level would lie over 0.5 eV beyond the gap, which wasn't calculated.", "The highest power factor is sought among the dopings of 10¹⁷ to 10²¹ per cm³ that give the coefficient the carriers' own sign, and leave the Fermi level within 0.5 eV of the gap. At 300, 600 and 900 K it is still rising at one of those limits. At 300 K its coefficient is under 100 μV/K in size, so the carriers' own conduction of heat would leave a poor thermoelectric.", "The remaining notes are on the crystal's structure and ground state.", "At its size, the gap in r²SCAN is typically 20 to 40% too narrow, by our tests, and can be under half the real one."], "on_the_method": {"known_error": "In our only tests with gaps over 1 eV in r²SCAN, on three oxides and TiCoSb, whose gaps reach 2.2 eV, it fell short of all 14 measured coefficients, typically by a third."}}, "run_times": {"this_property": ["r²SCAN+SOC single point with band energies, 4 runs (8 atoms, 4×4×4 k-mesh): from 15 s (bands at 34 k-points) to 39 s (bands at 139 k-points) on 16 vCPUs (AMD EPYC), summing to 92 s.", "BoltzTraP2, band interpolation and Boltzmann transport (8 atoms, 16 bands, 265 irreducible k-points): 17 s on 4 vCPUs (AMD EPYC).", "BoltzTraP2, band interpolation and search for valleys (8 atoms, 16 bands, 265 irreducible k-points): 12 s on 4 vCPUs (AMD EPYC).", "Together these used 26 vCPU-minutes."]}}